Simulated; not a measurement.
{"formula": "C13H9ClN4OS", "space_group": "P-1", "property": "relaxed structure and formation energy", "method": {"name": "r²SCAN+rVV10", "program": "dft", "known_error": "On molecular and organic crystals with hydrogen in our tests, none with a Hubbard U, it put 14 formation energies 0.1 eV per atom below their measured enthalpies, and made volumes 5% too small, on average. Its competing phases and elements may have used any of our builds. Put on one zero, their energies agreed within 0.13 meV per atom in nine of ten, but about one magnetic run in fifty ended in another state."}, "notes": ["The hull is built from a list of measured and predicted phases of these elements, in the same method. Most of those were relaxed by a learned potential and then loosely by DFT, which in a few left the potential's cell as it was.", "The formation energy leaves out zero-point energy, which matters with so much hydrogen.", "The cohesive energy is relative to free atoms, and not to free molecules.", "An organic compound can lie far above the hull and still keep, since its bonds change only over high barriers.", "The groups are judged by their atoms' distances, and leave out bonds to metals.", "A label such as C1 counts that element's sites, in the structure's order.", "The formation energy is relative to graphite, H₂ molecules, O₂ molecules, N₂ molecules, orthorhombic S₈ and Cl₂ molecules.", "Our list of phases has no other structure of this formula, so none was compared.", "In a crystal of molecules, the gap in r²SCAN+rVV10 was typically 35 to 45% narrower than by G₀W₀ in our tests."], "values": {"formation_energy_eV_per_atom": -0.001, "energy_above_hull_meV_per_atom": 325, "cohesive_energy_eV_per_atom": 5.09, "band_gap_eV": 2.72, "gap_is_direct": false, "least_direct_gap_eV": 2.79, "density_g_per_cm3": 1.66, "volume_Å3_per_atom": 10.54, "magnetic_order": "none", "covalent_groups_of_non_metals_per_formula_unit": {"C13H9ClN4OS": 1}, "dimensions_of_bonding": 0, "is_polar": false, "nearest_neighbours_Å": {"C–H": 1.08, "C–N": 1.3, "C–O": 1.36, "C–C": 1.38, "C–S": 1.72, "C–Cl": 1.75}, "neighbours": {"C1, C9, C11 and C13": "1 H at 1.08 to 1.09 Å and 2 C at 1.38 to 1.40 Å (C–C–C 117 to 120°)", "C2": "1 N at 1.30 Å, 1 O at 1.37 Å and 1 C at 1.44 Å", "C3, C4 and C12": "1 H at 1.09 Å, 1 N at 1.33 to 1.34 Å and 1 C at 1.39 Å (N–C–C 123 to 124°)", "C5 and C8": "3 C at 1.39 to 1.49 Å", "C6": "1 N at 1.32 Å, 1 C at 1.39 Å (N–C–C 125°) and 1 Cl at 1.75 Å", "C7": "1 N at 1.31 Å, 1 O at 1.36 Å (N–C–O 113°) and 1 S at 1.72 Å", "C10": "2 H at 1.09 Å (109° apart), 1 C at 1.49 Å and 1 S at 1.84 Å (C–C–S 113°)", "H1, H2, H3, H4, H5, H6, H7, H8 and H9": "1 C at 1.08 to 1.09 Å", "O": "2 C at 1.36 and 1.37 Å (102° apart)", "N1 and N4": "2 C at 1.32 to 1.34 Å (117° apart)", "N2 and N3": "1 C at 1.30 to 1.31 Å and 1 N at 1.38 Å (C–N–N 106 to 107°)", "S": "2 C at 1.72 and 1.84 Å (99° apart)", "Cl": "1 C at 1.75 Å"}, "lowest_mixture_of_other_formulas": [{"formula": "C", "share_of_atoms": 0.424}, {"formula": "NH4Cl", "space_group": "P-43m", "share_of_atoms": 0.207, "formation_energy_eV_per_atom": -0.706, "structure_is_from": "the Materials Project"}, {"formula": "NH4CH2O2N", "space_group": "Ibam", "share_of_atoms": 0.19, "formation_energy_eV_per_atom": -0.731, "structure_is_from": "the Materials Project"}, {"formula": "(NH4)2S5", "space_group": "P2_1/c", "share_of_atoms": 0.103, "formation_energy_eV_per_atom": -0.3, "structure_is_from": "the Materials Project"}, {"formula": "N2", "space_group": "P4_2/mnm", "share_of_atoms": 0.041, "formation_energy_eV_per_atom": -0.047, "structure_is_from": "the Materials Project"}, {"formula": "C3H6N6", "space_group": "P2_1/c", "share_of_atoms": 0.035, "formation_energy_eV_per_atom": -0.23}], "energy_above_that_mixture_meV_per_atom": 325}, "structure": {"cell": {"a": 6.167, "b": 7.824, "c": 13.912, "alpha": 85.85, "beta": 77.84, "gamma": 68.73}, "sites": [["C", "2i", 0.0399, 0.0628, 0.1293], ["C", "2i", 0.0388, 0.7202, 0.0101], ["C", "2i", 0.0541, 1.0102, 0.7851], ["C", "2i", 0.0578, 0.3952, 0.6298], ["C", "2i", 0.1179, 0.8083, 0.9219], ["C", "2i", 0.1615, 0.2289, 0.49], ["C", "2i", 0.195, 0.3425, 0.8693], ["C", "2i", 0.2887, 0.3893, 0.6233], ["C", "2i", 0.3618, 0.7611, 0.886], ["C", "2i", 0.3525, 0.4817, 0.6975], ["C", "2i", 0.3981, 0.2129, 0.4749], ["C", "2i", 0.4351, 0.8426, 0.7997], ["C", "2i", 0.4609, 0.2952, 0.544], ["H", "2i", 0.0815, 0.5322, 0.3097], ["H", "2i", 0.0633, 0.8903, 0.257], ["H", "2i", 0.2303, 0.0218, 0.1039], ["H", "2i", 0.2045, 0.6, 0.7319], ["H", "2i", 0.3571, 0.7123, 0.4631], ["H", "2i", 0.3766, 0.1926, 0.2308], ["H", "2i", 0.4896, 0.6608, 0.9235], ["H", "2i", 0.5013, 0.5246, 0.6642], ["H", "2i", 0.4746, 0.8619, 0.588], ["O", "2i", 0.1968, 0.2274, 0.9473], ["N", "2i", 0.0058, 0.6849, 0.4357], ["N", "2i", 0.0185, 0.5459, 0.1365], ["N", "2i", 0.1691, 0.5875, 0.0576], ["N", "2i", 0.2862, 0.9642, 0.7489], ["S", "2i", 0.4628, 0.3288, 0.7968], ["Cl", "2i", 0.0747, 0.1306, 0.4028]], "relaxed_in": "r²SCAN+rVV10", "before_relaxation": {"source": "a measured one from the Crystallography Open Database", "space_group": "P-1", "cell": {"a": 6.273, "b": 8.145, "c": 14.099, "alpha": 85.52, "beta": 77.79, "gamma": 68.64}, "sites": [["C", "2i", 0.0377, 0.0739, 0.1264], ["C", "2i", 0.0378, 0.7161, 0.0124], ["C", "2i", 0.0536, 0.9959, 0.7895], ["C", "2i", 0.0648, 0.3872, 0.6283], ["C", "2i", 0.1179, 0.801, 0.9241], ["C", "2i", 0.1614, 0.2322, 0.4909], ["C", "2i", 0.1924, 0.3411, 0.8676], ["C", "2i", 0.2901, 0.3801, 0.6227], ["C", "2i", 0.3542, 0.7555, 0.8876], ["C", "2i", 0.3574, 0.4667, 0.6958], ["C", "2i", 0.3922, 0.2144, 0.4766], ["C", "2i", 0.427, 0.8334, 0.8029], ["C", "2i", 0.4574, 0.29, 0.5442], ["H", "2i", 0.0478, 0.5528, 0.3194], ["H", "2i", 0.0506, 0.9206, 0.2438], ["H", "2i", 0.1981, 0.0388, 0.1039], ["H", "2i", 0.2238, 0.5685, 0.7225], ["H", "2i", 0.388, 0.7191, 0.4624], ["H", "2i", 0.4134, 0.1978, 0.2208], ["H", "2i", 0.4626, 0.6735, 0.9197], ["H", "2i", 0.4804, 0.5086, 0.663], ["H", "2i", 0.4998, 0.8462, 0.5766], ["O", "2i", 0.1933, 0.2308, 0.9457], ["N", "2i", 0.0035, 0.6856, 0.4356], ["N", "2i", 0.0128, 0.5504, 0.1384], ["N", "2i", 0.166, 0.5891, 0.0588], ["N", "2i", 0.2802, 0.9517, 0.7528], ["S", "2i", 0.4582, 0.3216, 0.7953], ["Cl", "2i", 0.0726, 0.1411, 0.4049]]}}, "measured": ["Measured at 297 K: a = 6.273 Å, b = 8.145 Å, c = 14.099 Å, α = 85.52°, β = 77.79° and γ = 68.64° (Acta Crystallographica E, 2007; COD 2215035). The relaxed volume is 6.7% smaller. In the measured cell, the relaxed fractional coordinates put every atom but H within 0.13 Å of its measured place, and every H within 0.30 Å. A measured place of H is often rough, above all where it was found with X-rays, which hardly see H and put it too near the atom that it is bonded to."], "notes_on_the_results": {"notes": ["DFT reaches this structure both by itself and after a learned potential has taken the relaxation's first steps. No distortion of lower symmetry was looked for, except any that an order of spins or orbitals brings, so the crystal may be unstable against one.", "Its volume ends 7% smaller than in the measured structure from which it began. The calculation leaves out thermal and zero-point expansion.", "The strongest bonds, judged by their lengths, form separate C₁₃H₉ON₄SCl groups, and the shortest contact between those is H–N at 2.34 Å. Between atoms other than H it is C–N at 3.17 Å.", "No moments survive from a start with parallel spins.", "The band gap is indirect, from Γ to the zone-boundary point k = (0.5, 0, 0). The least direct gap lies at the zone-boundary point k = (0.5, 0, 0). Here k is in the reciprocal axes of the conventional cell."]}, "run_times": {"relaxation_and_ground_state": ["The learned potential PET-MAD, first guess at the structure, which DFT may not use (58 atoms): 32 s on 4 vCPUs (AMD EPYC).", "r²SCAN+rVV10 single point, 2 runs (58 atoms, 18 k-points, spin-polarised): 30 to 31 s each on 16 vCPUs (Intel Xeon).", "r²SCAN+rVV10 relaxation, 5 runs (58 atoms): from 9 s (18 k-points, 2 steps) to 41 s (18 k-points, 13 steps) on 16 vCPUs (AMD EPYC), summing to 1.9 min.", "r²SCAN+rVV10 single point with band energies, 3 runs (58 atoms, 18 k-points): from 14 s (bands at 30 k-points) to 33 s (bands at 109 k-points) on 16 vCPUs (AMD EPYC), summing to 62 s.", "Together these used 65 vCPU-minutes."]}}